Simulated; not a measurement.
{"formula": "C10H17BN4O5", "space_group": "P2_1", "property": "refractive index and optical absorption", "method": {"name": "r²SCAN+rVV10 by independent particles, moved to HSE06's gap, without excitons, local fields, phonons or spin–orbit coupling", "program": "dft", "known_error": "In our tests on three crystals of molecules or rare-gas atoms the refractive index was 6 to 9% too high, partly because their relaxed cells are denser than the measured ones."}, "notes": ["Local fields, which are strong in a molecule or a molecular ion, would lower the index most along its bonds, and can halve the birefringence, though they hardly changed a carbonate's.", "The onsets rest on HSE06's gap, which is too narrow in such crystals, and leave out excitons, which lower a real edge and so take back much of that error, or reverse it. In our two tests, that gap lay 0.3 and 0.4 eV above the measured edge of absorption.", "Coordinates of k are in the reciprocal axes of the conventional cell.", "The remaining notes are on the crystal's structure and ground state.", "In a crystal of molecules, the gap in r²SCAN+rVV10 was typically 35 to 45% narrower than by G₀W₀ in our tests."], "values": {"refractive_index_at_long_wavelengths": 1.67, "electronic_permittivity": 2.78, "refractive_index_at_589_nm": 1.69, "refractive_index_at_589_nm_by_polarisation": {"along b": 1.59, "at 34° from c": 1.69, "at 38° from a": 1.8}, "birefringence_at_long_wavelengths": 0.184, "birefringence_at_589_nm": 0.214, "abbe_number": 32, "onset_of_direct_absorption_at_1_per_μm_eV": 4.69, "onset_above_band_gap_eV": 0.0, "onset_of_direct_absorption_at_10_per_μm_eV": 4.69, "direct_absorption_at_589_nm_per_μm": 0, "efficiency_of_an_ideal_solar_cell_0.5_μm_thick_by_direct_absorption_percent": 0.0}, "structure": {"cell": {"a": 6.805, "b": 7.914, "c": 11.763, "beta": 93.96}, "sites": [["C", "2a", 0.0547, 0, 0.3873], ["C", "2a", 0.1086, 0.4194, 0.9574], ["C", "2a", 0.1524, 0.0135, 0.5862], ["C", "2a", 0.1998, 0.0209, 0.4705], ["C", "2a", 0.1881, 0.484, 0.4761], ["C", "2a", 0.2195, 0.6386, 0.2313], ["C", "2a", 0.2633, 0.4433, 0.8731], ["C", "2a", 0.2936, 0.4403, 0.6776], ["C", "2a", 0.3048, 0.6249, 0.8392], ["C", "2a", 0.3981, 0.5981, 0.7257], ["H", "2a", 0.0302, 0.9539, 0.801], ["H", "2a", 0.0801, 0.9992, 0.2976], ["H", "2a", 0.0869, 0.2849, 0.9739], ["H", "2a", 0.1552, 0.9172, 0.1223], ["H", "2a", 0.1643, 0.4779, 0.0374], ["H", "2a", 0.1655, 0.6946, 0.8272], ["H", "2a", 0.2202, 0.3542, 0.2627], ["H", "2a", 0.2352, 0.0253, 0.968], ["H", "2a", 0.2702, 0.0365, 0.7527], ["H", "2a", 0.3509, 0.0397, 0.4514], ["H", "2a", 0.3851, 0.7053, 0.6676], ["H", "2a", 0.4014, 0.3863, 0.9083], ["H", "2a", 0.3935, 0.3537, 0.6383], ["H", "2a", 0.4349, 0.0303, 0.645], ["H", "2a", 0.4071, 0.8268, 0.9212], ["H", "2a", 0.4433, 0.0976, 0.9599], ["H", "2a", 0.446, 0.0702, 0.2551], ["B", "2a", 0.1096, 0.4732, 0.2656], ["O", "2a", 0.0742, 0.9988, 0.0772], ["O", "2a", 0.2036, 0.3611, 0.7674], ["O", "2a", 0.344, 0.0287, 0.917], ["O", "2a", 0.3626, 0.48, 0.4564], ["O", "2a", 0.4304, 0.7032, 0.9238], ["N", "2a", 0.0396, 0.4935, 0.3899], ["N", "2a", 0.1345, 0.4765, 0.5873], ["N", "2a", 0.294, 0.0253, 0.6684], ["N", "2a", 0.2983, 0.7601, 0.2035]], "relaxed_in": "r²SCAN+rVV10", "starting_structure": "a measured one from the Crystallography Open Database"}, "ground_state": {"method": "r²SCAN+rVV10", "program": "dft", "energy_above_hull_meV_per_atom": 252, "magnetic_order": "none"}, "notes_on_the_results": {"notes": ["Every transition is moved up by 0.92 eV, which makes the least direct gap 4.69 eV, as in HSE06. That is also its band gap.", "The transition across r²SCAN+rVV10's least direct gap, at a point near k = (0.3, 0, 0.33), is weak: its Kane energy 2|p|²/m is 0.88 eV, as a mean over polarisations. That is summed over the 2 transitions within about 0.03 eV of the lowest. The first transition at that point whose mean Kane energy is 1 eV or more lies 2.14 eV higher. But absorption is strong just above that gap, so the transition across the least direct gap doesn't describe the edge.", "Some polarisation reaches 1 per μm at 4.69 eV, and at 5.16 eV all of them do, a spread of 0.47 eV. The first polarisation lies at 44° from a and the last along b, 90° apart. In between, the strongest absorption falls back to 0.05 per μm, at 5.03 eV.", "Up to 12 eV, the mean ε₂, smoothed by 0.1 eV, has 6 peaks, of which the lowest in energy and the most prominent are 2.5 at 4.8 eV, 1.2 at 5.2 eV, 1.1 at 6.8 eV and 1.8 at 8.8 eV.", "The remaining notes are on the crystal's structure and ground state.", "Its volume ends 6% smaller than in the measured structure from which it began. The calculation leaves out thermal and zero-point expansion."]}, "run_times": {"this_property": ["HSE06 single point with band energies (74 atoms, 12 k-points, bands at 7 k-points): 1.7 min on 16 vCPUs (Intel Xeon).", "r²SCAN+rVV10 single point with independent-particle optics (74 atoms, 30 k-points, 274 bands, k·p interpolation between the k-points): 94 s on 16 vCPUs (Intel Xeon).", "r²SCAN+rVV10 single point with independent-particle optics (74 atoms, 30 k-points, 1 k-point for the optics, 107 empty bands): 76 s on 16 vCPUs (Intel Xeon).", "Together these used 73 vCPU-minutes."]}}